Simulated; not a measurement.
{"material": "amorphous SiO₂/largely crystalline HfO₂ with an oxide layer of W, at 10.9×10¹⁴ cations/cm²", "family": "thinner and thicker dipole layers between amorphous silica and largely crystalline hafnia", "design": {"dopant": "W", "codopant": null, "share": 50, "cations": 12}, "added_cations_1e14_per_cm2": {"W": 10.88}, "method": "Learned potentials made this structure. NEP89 quenched the two films, and PET-MAD relaxed them, and then, with every mass set to 25 u, melted the middle of the stack at 5000 K, held it at 3200 K for 4.5 ps, cooled it to 1400 K in 9 ps and then to 100 K, and relaxed it. r²SCAN at 500 eV (PAW, Γ point, dipole correction) then relaxed it for up to 12 steps, towards 0.12 eV/Å. Atoms tagged 0 stayed where the potentials put them, and those tagged 2 moved as one body. The undoped stacks' and crystalline oxides' values were calculated beforehand in the DFT code, with the same PAW files. A threshold shift is the vacuum step of a blank, which is the same stack with a layer of HfO₂, less this stack's. Each film's order is measured by the strongest Bragg peak of its outermost 12 cations, which is 1 in a perfect crystal. With only that many atoms, even a glass has a sizeable peak by chance. They are mostly atoms that are held during the melt, so either film can be less ordered nearer the layer. A cell counts only if a chain of bonds to oxygen joins the silica to the hafnia. By our own rule, a bond is within 1.25 times the sum of two covalent radii, or 3.1 Å for Ag, Cd, Hg, Tl, Pb, Bi and Po. This test wasn't applied to the blank's cells, or to those of the check against measurements. The blank's layer has as many cations as this one. What HSE06 adds to the blank is taken from a blank with eight.", "check_against_measurements": "At this dose the method failed its check. With La, Al and Y, mean shifts from the blank were 0.37 V off, where predicting no shift gives 0.29, though the three came out in the measured order. From the stack with no layer, which wasn't the check's zero, they were 0.20 V off. The measured values were interpolated or scaled from other doses, and the other elements and quantities are unchecked at this one. No measured shift was compared for W.", "limits": "There is no silicon channel, gate metal or fixed charge, and the layer was put at the interface by hand. The potentials have no explicit long-range electrostatics. PET-MAD's energies favour large dipoles more than r²SCAN's do, so it probably exaggerates differences between layers. The slab's free faces can set its gap. The melt's height is fixed by an assumed volume for each oxide, which the added thickness mostly repeats.", "zero_of_the_shifts": "The blank only adds HfO₂ to HfO₂, which should shift nothing, yet its vacuum step lies 0.41 ± 0.05 V from that of the stack with no layer, for an unknown cause. So the zero of these shifts is unsure by about that much, and those from the blank were mostly more negative than the measured ones. This layer's mean shift is negative from the blank and positive from the stack with no layer, so the calculation doesn't show which way it moves a threshold.", "threshold_shift_of_all_cells_V": {"mean": -0.392, "standard_error": 0.086, "cells": 108, "mean_from_the_stack_with_no_layer": 0.01}, "r2SCAN": {"vacuum_step_hafnia_less_silica_eV": -1.437, "slab_gap_eV": 2.844, "highest_filled_state_shares": {"O": 0.97, "Si": 0.0, "Hf": 0.0, "W": 0.03}, "lowest_empty_state_shares": {"O": 0.37, "Si": 0.0, "Hf": 0.02, "W": 0.61}, "threshold_shift_V": -0.114, "largest_force_left_eV_per_angstrom": 0.225, "dopants": {"W": {"effective_coordination_number": 4.46, "oxygen_bond_angstrom": 1.829, "share_of_its_oxygens_on_Si": 0.18, "share_of_its_oxygens_on_Hf": 0.37}}, "strongest_Bragg_peak_of_the_outermost": {"Hf": 1.0, "Si": 0.7}, "fewest_bonds_to_cut_to_part_the_films": 5, "Si_O_Si_bridges": 44, "oxygens_on_one_Si": 9, "O_O_bonds": 0}, "structure_from_the_learned_potentials": {"cell_angstrom": [10.5, 10.5, 33.0], "elements": "O Si Si O O O Si O O O O Si O Si Si O Si Si O O O Si Si O O O O O O O O O Si O O O Si Si O O O Si O O O O Si O Si O Si O O O O Si O O Si Si O O Si Si O O Si O Si O O O Hf O O Hf O O Hf O O O Hf Hf Hf O O Hf O O Hf O O Hf O O O Hf O O O O O O Hf Hf O O O O O O O O O O O Hf Hf O O O O O O Hf Hf O O Hf O O Hf Hf Hf O O O O Hf O Hf Hf Hf O W O O O W O W W O O O O W O O O O O O O O O O W O W O W O O W O O O W O O W W O O O O O O O O", "tags": "110111100111101011111011101101111001010000000011000001100111110010010000122122112221122122111222111111122111211212221221112122122211222221111221111111111111111111111111111111111111111111111111", "positions_angstrom": [[1.014, 2.227, 9.813], [1.573, 7.956, 9.586], [0.545, 3.571, 9.018], [10.098, 2.199, 12.344], [0.059, 4.44, 10.317], [7.417, 2.505, 12.232], [6.348, 3.007, 11.145], [4.433, 6.752, 5.431], [5.133, 9.379, 5.927], [9.489, 8.963, 10.551], [4.88, 5.53, 9.663], [0.511, 5.841, 10.979], [8.297, 0.055, 12.867], [8.955, 9.348, 7.068], [4.63, 10.276, 12.395], [5.259, 4.156, 5.487], [0.758, 9.589, 15.394], [7.445, 9.199, 13.215], [0.826, 9.591, 13.741], [5.944, 1.787, 10.173], [7.748, 7.998, 12.168], [8.358, 6.497, 8.322], [1.74, 9.605, 12.368], [5.018, 3.741, 11.8], [0.909, 5.748, 15.437], [4.256, 7.725, 7.869], [8.451, 6.634, 9.932], [2.042, 2.814, 12.176], [6.817, 6.023, 8.245], [4.611, 1.305, 12.988], [1.293, 0.222, 16.494], [5.87, 9.532, 13.093], [5.8, 0.26, 9.666], [9.848, 2.943, 8.044], [9.446, 10.3, 8.282], [3.279, 9.513, 12.837], [4.066, 5.213, 5.865], [0.881, 1.921, 11.402], [5.896, 3.523, 7.898], [5.955, 1.586, 5.972], [10.474, 4.151, 5.755], [6.244, 3.152, 6.352], [1.408, 8.662, 8.105], [2.59, 8.597, 5.864], [10.284, 9.016, 6.142], [8.441, 7.936, 7.642], [8.912, 7.558, 11.167], [8.915, 1.077, 10.552], [6.064, 0.06, 6.586], [7.864, 3.404, 6.165], [1.165, 8.214, 6.572], [2.559, 4.74, 5.418], [1.379, 4.453, 7.921], [7.173, 9.893, 9.745], [1.395, 0.441, 11.572], [1.242, 4.994, 6.369], [0.971, 6.608, 6.401], [2.829, 6.939, 9.668], [8.661, 1.463, 12.143], [8.774, 10.19, 9.764], [4.737, 10.166, 10.755], [7.0, 4.129, 10.182], [9.262, 3.897, 6.83], [3.867, 6.323, 8.658], [1.6, 8.577, 11.092], [5.434, 0.229, 8.086], [4.122, 8.143, 6.27], [0.454, 6.798, 9.654], [6.134, 4.733, 8.959], [9.126, 5.378, 7.471], [7.634, 10.082, 6.429], [3.843, 5.244, 7.464], [0.397, 2.382, 21.73], [5.611, 7.7, 25.766], [5.61, 10.423, 25.572], [0.722, 9.051, 21.025], [9.111, 7.699, 25.764], [7.363, 5.214, 27.527], [8.933, 3.066, 18.674], [7.523, 3.975, 23.171], [9.113, 10.423, 25.573], [0.36, 2.773, 27.577], [9.111, 3.921, 27.154], [9.347, 5.005, 23.472], [7.403, 2.656, 21.562], [3.86, 5.214, 27.527], [9.109, 2.449, 25.764], [3.605, 7.584, 22.237], [3.86, 8.022, 27.579], [7.36, 2.772, 27.582], [8.938, 0.052, 23.432], [0.415, 3.585, 23.574], [2.324, 5.977, 21.693], [9.112, 9.17, 27.156], [0.361, 8.022, 27.578], [0.362, 10.464, 27.529], [7.289, 6.432, 23.944], [2.025, 4.889, 23.446], [5.534, 6.712, 22.074], [5.33, 0.206, 18.883], [3.516, 3.847, 13.867], [7.201, 9.25, 23.404], [0.372, 0.796, 23.926], [0.36, 5.214, 27.527], [2.112, 3.92, 27.154], [7.402, 7.685, 22.107], [2.146, 3.415, 21.69], [3.938, 3.974, 23.201], [7.361, 10.463, 27.529], [1.715, 8.649, 22.827], [3.88, 1.121, 23.991], [9.113, 5.174, 25.57], [8.999, 6.465, 22.154], [2.112, 10.422, 25.572], [5.612, 5.174, 25.571], [5.612, 2.449, 25.766], [7.321, 1.249, 23.972], [5.612, 3.92, 27.154], [7.36, 6.585, 26.053], [5.711, 5.281, 16.98], [7.869, 6.786, 20.072], [0.058, 2.227, 19.712], [2.112, 2.448, 25.764], [9.078, 1.648, 22.137], [3.861, 2.773, 27.58], [3.861, 1.334, 26.055], [5.735, 5.117, 23.376], [7.362, 8.022, 27.581], [2.11, 5.174, 25.571], [2.111, 9.17, 27.155], [6.248, 8.1, 16.603], [1.824, 4.646, 19.273], [0.36, 6.584, 26.053], [5.612, 9.17, 27.156], [0.36, 1.334, 26.054], [2.11, 7.7, 25.762], [3.861, 10.464, 27.53], [3.71, 6.42, 23.918], [10.058, 4.42, 21.456], [2.252, 10.474, 23.436], [0.466, 6.181, 23.969], [7.36, 1.334, 26.055], [3.86, 6.585, 26.053], [5.647, 0.152, 23.369], [2.548, 8.206, 20.477], [3.986, 2.29, 14.558], [8.754, 7.324, 17.042], [3.038, 3.783, 10.031], [1.968, 5.56, 11.776], [2.127, 6.584, 16.262], [1.696, 8.328, 15.767], [7.474, 1.996, 15.757], [9.307, 5.766, 20.244], [3.994, 1.419, 21.46], [6.416, 0.843, 21.553], [2.609, 1.273, 14.609], [5.649, 3.779, 21.564], [5.583, 6.543, 15.837], [3.936, 3.377, 19.477], [7.781, 8.647, 14.671], [0.494, 10.015, 19.159], [7.734, 1.594, 19.629], [7.673, 3.19, 17.104], [9.682, 4.985, 18.646], [6.451, 6.047, 14.448], [6.538, 8.957, 20.714], [3.809, 2.642, 16.505], [2.94, 4.995, 17.032], [2.762, 3.349, 17.855], [1.352, 0.493, 21.625], [2.306, 6.327, 19.733], [7.843, 9.565, 18.355], [3.177, 4.12, 11.685], [2.419, 1.546, 18.685], [9.401, 9.211, 21.961], [8.075, 8.804, 16.557], [10.0, 6.616, 11.98], [8.744, 2.153, 14.615], [1.749, 7.034, 18.038], [6.801, 10.418, 19.664], [9.6, 1.43, 17.525], [4.002, 6.231, 19.553], [0.755, 0.955, 18.124], [3.927, 3.11, 21.295], [4.18, 9.332, 22.951], [7.981, 4.033, 20.211], [5.895, 2.389, 14.95], [3.77, 6.746, 15.336], [1.127, 3.006, 17.26], [0.203, 7.034, 20.228], [9.748, 9.498, 15.953], [7.285, 0.306, 16.218]]}, "structure_after_r2SCAN": {"cell_angstrom": [10.5, 10.5, 33.0], "elements": "O Si Si O O O Si O O O O Si O Si Si O Si Si O O O Si Si O O O O O O O O O Si O O O Si Si O O O Si O O O O Si O Si O Si O O O O Si O O Si Si O O Si Si O O Si O Si O O O Hf O O Hf O O Hf O O O Hf Hf Hf O O Hf O O Hf O O Hf O O O Hf O O O O O O Hf Hf O O O O O O O O O O O Hf Hf O O O O O O Hf Hf O O Hf O O Hf Hf Hf O O O O Hf O Hf Hf Hf O W O O O W O W W O O O O W O O O O O O O O O O W O W O W O O W O O O W O O W W O O O O O O O O", "tags": "110111100111101011111011101101111001010000000011000001100111110010010000122122112221122122111222111111122111211212221221112122122211222221111221111111111111111111111111111111111111111111111111", "positions_angstrom": [[1.067, 2.212, 9.764], [1.564, 7.912, 9.543], [0.545, 3.571, 9.018], [10.233, 2.147, 12.341], [0.075, 4.398, 10.343], [7.486, 2.452, 12.168], [6.427, 2.948, 11.093], [4.433, 6.752, 5.431], [5.133, 9.379, 5.927], [9.51, 8.888, 10.495], [4.885, 5.534, 9.671], [0.549, 5.803, 10.979], [8.265, -0.14, 12.702], [8.955, 9.348, 7.068], [4.666, 10.093, 12.346], [5.259, 4.156, 5.487], [0.869, 9.157, 15.214], [7.444, 9.027, 13.077], [0.869, 9.413, 13.606], [5.971, 1.735, 10.146], [7.663, 7.856, 11.991], [8.358, 6.497, 8.322], [1.8, 9.538, 12.274], [5.061, 3.635, 11.728], [1.076, 5.164, 14.971], [4.256, 7.725, 7.869], [8.508, 6.528, 9.909], [2.136, 2.824, 12.066], [6.817, 6.023, 8.245], [4.598, 1.12, 12.925], [1.597, -0.328, 16.302], [5.864, 9.353, 13.115], [5.845, 0.214, 9.65], [9.848, 2.943, 8.044], [9.446, 10.3, 8.282], [3.318, 9.32, 12.769], [4.066, 5.213, 5.865], [0.961, 1.88, 11.349], [5.896, 3.523, 7.898], [5.955, 1.586, 5.972], [10.474, 4.151, 5.755], [6.244, 3.152, 6.352], [1.408, 8.662, 8.105], [2.59, 8.597, 5.864], [10.284, 9.016, 6.142], [8.441, 7.936, 7.642], [8.938, 7.491, 11.108], [9.042, 1.019, 10.644], [6.064, 0.06, 6.586], [7.864, 3.404, 6.165], [1.165, 8.214, 6.572], [2.559, 4.74, 5.418], [1.379, 4.453, 7.921], [7.228, 9.888, 9.716], [1.595, 0.444, 11.559], [1.242, 4.994, 6.369], [0.971, 6.608, 6.401], [2.844, 6.936, 9.671], [8.751, 1.408, 12.315], [8.826, 10.189, 9.793], [4.809, 10.048, 10.72], [7.03, 4.106, 10.143], [9.262, 3.897, 6.83], [3.867, 6.323, 8.658], [1.568, 8.575, 11.003], [5.434, 0.229, 8.086], [4.122, 8.143, 6.27], [0.487, 6.721, 9.62], [6.134, 4.733, 8.959], [9.126, 5.378, 7.471], [7.634, 10.082, 6.429], [3.843, 5.244, 7.464], [0.72, 1.755, 21.536], [5.933, 7.141, 25.43], [5.932, 9.864, 25.237], [1.017, 8.452, 20.764], [9.433, 7.14, 25.429], [7.685, 4.654, 27.191], [9.287, 2.529, 18.372], [7.843, 3.426, 22.862], [9.435, 9.864, 25.237], [0.682, 2.213, 27.241], [9.433, 3.361, 26.818], [9.681, 4.427, 23.152], [7.714, 2.12, 21.235], [4.182, 4.655, 27.192], [9.431, 1.89, 25.429], [3.972, 7.012, 21.919], [4.182, 7.463, 27.244], [7.682, 2.213, 27.247], [9.237, -0.509, 23.115], [0.739, 3.028, 23.306], [2.783, 5.4, 21.294], [9.434, 8.61, 26.82], [0.684, 7.462, 27.243], [0.684, 9.905, 27.194], [7.573, 5.898, 23.613], [2.343, 4.356, 23.085], [5.864, 6.139, 21.718], [5.514, -0.339, 18.655], [3.654, 3.747, 13.83], [7.512, 8.698, 23.077], [0.694, 0.281, 23.563], [0.682, 4.655, 27.192], [2.434, 3.36, 26.818], [7.725, 7.134, 21.788], [2.441, 2.84, 21.413], [4.258, 3.425, 22.9], [7.683, 9.903, 27.194], [2.055, 8.051, 22.515], [4.201, 0.565, 23.653], [9.435, 4.614, 25.234], [9.304, 5.896, 21.85], [2.434, 9.863, 25.237], [5.934, 4.615, 25.235], [5.934, 1.89, 25.431], [7.633, 0.692, 23.645], [5.934, 3.361, 26.818], [7.682, 6.026, 25.718], [5.849, 4.784, 16.532], [8.228, 6.256, 19.751], [0.317, 1.626, 19.516], [2.434, 1.889, 25.429], [9.36, 1.07, 21.813], [4.183, 2.214, 27.244], [4.183, 0.774, 25.72], [6.063, 4.554, 23.052], [7.684, 7.462, 27.245], [2.432, 4.614, 25.235], [2.433, 8.61, 26.819], [6.395, 7.638, 16.375], [2.088, 4.157, 19.013], [0.682, 6.025, 25.717], [5.934, 8.611, 26.82], [0.682, 0.774, 25.718], [2.433, 7.141, 25.427], [4.183, 9.904, 27.195], [4.037, 5.878, 23.584], [10.409, 3.861, 21.183], [2.601, 9.874, 23.116], [0.796, 5.631, 23.612], [7.682, 0.775, 25.72], [4.182, 6.026, 25.717], [5.962, -0.405, 23.061], [2.895, 7.659, 20.141], [3.934, 2.117, 14.426], [8.931, 6.851, 16.652], [3.073, 3.798, 9.922], [2.017, 5.545, 11.745], [2.226, 6.033, 15.854], [1.64, 7.754, 15.415], [7.546, 1.656, 15.459], [9.648, 5.21, 19.953], [4.293, 0.887, 21.097], [6.705, 0.319, 21.251], [2.411, 1.351, 14.365], [5.96, 3.221, 21.25], [5.712, 6.141, 15.503], [4.216, 2.907, 19.187], [7.898, 8.357, 14.458], [0.784, 9.41, 18.927], [7.95, 1.109, 19.3], [8.03, 2.757, 16.802], [10.02, 4.46, 18.347], [6.587, 5.766, 14.087], [6.831, 8.43, 20.42], [3.934, 2.177, 16.353], [2.99, 4.466, 16.663], [2.862, 2.909, 17.704], [1.699, -0.104, 21.332], [2.645, 5.912, 19.316], [8.054, 9.096, 18.077], [3.256, 4.118, 11.569], [2.66, 1.069, 18.452], [9.71, 8.633, 21.668], [8.231, 8.355, 16.312], [10.04, 6.606, 11.96], [8.738, 1.745, 14.159], [1.908, 6.495, 17.682], [7.01, 9.923, 19.4], [9.854, 0.802, 17.343], [4.302, 5.778, 18.951], [1.011, 0.387, 17.935], [4.221, 2.582, 20.989], [4.499, 8.788, 22.608], [8.339, 3.508, 19.919], [5.967, 2.151, 14.827], [3.884, 6.344, 15.027], [1.219, 2.486, 17.133], [0.545, 6.487, 19.969], [9.871, 9.151, 15.798], [7.376, -0.003, 15.985]]}, "notes_on_the_results": {"note": "This is one small cell. Its step scatters from cell to cell by 0.6 to 1.2 V, depending on the layer, so only the mean of many is a prediction. A state's shares are as the DFT code divides it among the atoms, and another division would give other shares. In 25 of the 108 cells in the mean, cutting 3 bonds or fewer would part the two films. The other 83 have a mean shift of −0.36 ± 0.10 V."}, "run_times": ["melt and quench of 2 cells with the learned potential PET-MAD, 64 runs (192 atoms): 2,823 to 6,207 s each on 4 vCPUs (AMD EPYC, Intel Xeon).", "r²SCAN relaxation, 128 runs (192 atoms): 179 to 1,510 s each on 16 vCPUs (AMD EPYC, Intel Xeon).", "HSE06 single point, 4 runs (192 atoms): 663 to 1,367 s each on 16 vCPUs (AMD EPYC, Intel Xeon)."]}